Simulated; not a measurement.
{"formula": "Y2BiAs", "space_group": "P6_3/mmc", "property": "band gap", "method": {"name": "HSE06, without phonons or spin–orbit coupling, but for the values that name the coupling", "program": "dft", "known_error": "In our tests HSE06 closed several narrow gaps, of up to 0.3 eV, and an optical one of 0.75 eV. A zero can also be false where the real crystal has a lower symmetry."}, "structure": {"cell": {"a": 4.245, "c": 14.293}, "sites": [["Y", "4f", "1/3", "2/3", 0.612], ["Bi", "2c", "1/3", "2/3", 0.25], ["As", "2a", 0, 0, 0]], "relaxed_in": "r²SCAN+rVV10", "starting_structure": "a calculated one from the Alexandria database"}, "values": {"band_gap_eV": 0.0, "band_gap_with_spin_orbit_eV": 0.0}, "ground_state": {"method": "r²SCAN+rVV10", "program": "dft", "energy_above_hull_meV_per_atom": 48, "band_gap_eV": 0.0, "band_gap_with_spin_orbit_eV": 0.0, "magnetic_order": "none"}, "notes_on_the_results": {"notes": ["When HSE06 is made self-consistent with spin–orbit coupling, there is still no gap.", "The remaining notes are on the crystal's structure and ground state.", "Spin–orbit coupling takes the ground state's density of states at the Fermi level from 0.17 to 0.20 per eV per atom."]}, "run_times": {"this_property": ["HSE06 single point with band energies (8 atoms, 98 k-points, bands at 2 k-points): 28 s on 16 vCPUs (AMD EPYC).", "r²SCAN+SOC single point with band energies (8 atoms, 192 k-points, with a search for the band edges over many further k-points): 9 s on 16 vCPUs (AMD EPYC).", "HSE06+SOC single point with band energies (8 atoms, 98 k-points, bands at 2 k-points): 2.5 min on 32 vCPUs (Intel Xeon).", "r²SCAN single point, 2 runs (8 atoms): 7 s (54 k-points) and 21 s (576 k-points) on 4 vCPUs (Intel Xeon).", "r²SCAN single point with band energies (8 atoms, 243 k-points, bands at 108 k-points): 28 s on 4 vCPUs (Intel Xeon).", "Together these used 93 vCPU-minutes."]}}